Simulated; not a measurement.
{"property": "capture of carriers at a defect's level", "host": "Hf₀.₅Zr₀.₅O₂ in hafnia's polar orthorhombic form, with Hf and Zr in alternate (001) planes", "formula": "HfZrO4", "space_group": "Pc", "defect": "Si on a site of Hf next to Ta on a site of Hf", "symbol": "Si_Hf–Ta_Hf", "level": "(+2/+1)", "method": "Every value is calculated by DFT, and not measured, in our plane-wave PAW DFT code. Each is under its method's name: the screened hybrid HSE06; DD-r²SCAN, which is r²SCAN with a share of 1/ε∞ = 0.205 of unscreened exact exchange; the middle-range hybrid HISS; or plain r²SCAN, whose gap is too narrow. The cell has 144 sites, on r²SCAN's lattice, with one mean-value k-point and smooth cutoffs centred on 510 eV (HSE06 and HISS) and 540 eV (DD-r²SCAN and r²SCAN). Each charge's start came from a search of many sites, shapes and spins in r²SCAN and HSE06, on an earlier build. HSE06 relaxed those starts. To find two states that a downhill path joins, one charge's structure is then given the other charge and relaxed. Each method relaxed both states at those spins, and followed each along the line through the minima, with closed shells kept unpolarised. Lower electronic states were searched for at both minima's structures, and not at the other points. The points take a looser SCF tolerance than the default, which moved a test's energy by under 0.2 meV. Where the carrier leaves its orbital on the defect, the difference of the two curves is extended as a straight line. Levels have Kumagai and Oba's correction (Phys. Rev. B 89, 195205), and count from that method's own band edges. The ions beyond the cell are added, as a second vibration that a point charge displaces, to the relaxation energies, Huang–Rhys factors, light, barriers and cross-sections. Cross-sections follow Alkauskas, Yan and Van de Walle (Phys. Rev. B 90, 075202), on each method's anharmonic curves. All take HSE06's electron–phonon coupling with the bands within 26 meV of the edge, uncorrected for the cell's charge, and a point charge's Sommerfeld factor at HSE06's harmonic mean mass. That analysis is by our own code. There is no spin–orbit coupling, dispersion term, vibrational entropy or narrowing of the gap by vibrations.", "lab_check": {"result": "This kind missed most of the marks that were set before it was compared with measurements. Only its levels passed. The figures are HSE06's, mostly for Si, Ge and GaN, and no gate oxide or silicon nitride was checked.", "levels": "Passed in HSE06 and DD-r²SCAN, and missed in the other two. 55 of 57 were found, and missed by 0.13 eV on average (10% of the gap), and by up to 0.67. DD-r²SCAN's missed by 0.13, HISS's by 0.18 and r²SCAN's by 0.28. Differences within a host missed by 0.14 eV, which is 90% of their mean size, though those over 0.2 eV had the right sign in 93% of pairs. The only three in oxides (Ga₂O₃ and ZnO) were all about 0.4 eV too shallow (34 to 71% of their depth). HSE06's gaps of GaN and AlN are 8% too narrow, and the other hybrids' 5 to 16% too wide. Oxides' gaps may be further off.", "relaxation_energies": "Missed. 20 were too large by 0.17 eV on average (53% of the measured mean), as an offset and not a factor, and the other hybrids' were larger still. In GaN about 0.07 eV of that comes from how the measured ones are defined. Changes within a host were good to 28%, and those over 0.1 eV had the right sign in 96% of pairs. Ten phonon energies were 37% too low, largely as they leave out the ions beyond the cell.", "light": "Missed. All 16 energies were too low, by 0.45 eV on average (17%; DD-r²SCAN's missed by 12% and HISS's by 11%) and by up to 1.3 in ZnO, though changes over 0.2 eV within a host all had the right sign. Ten widths in GaN were within 11% on average, but their order was unreliable.", "cross_sections": "Missed badly. 30 of 44 got a value. The 16 that release under three times their relaxation energy were off by a median factor of 10, and by up to 10⁵. The other 14 were off by a median factor of about 6,000, and by up to 10¹⁰ or more, nearly all too low, as were all 7 at attractive centres.", "barriers": "Missed. The cross-sections' own had a value for only 11, which missed by 0.02 eV on average, or as much as their size. Of the 16 classical barriers on the curves, 8 were under 0.1 eV, and the rest were 0.12 to 2.3 eV. So a high barrier or a small cross-section here doesn't show that the real capture is slow."}, "known_error": "A random sample, of 69 levels of 25 defects, was repeated in HSE06 in a cell about twice as large, at one k-point. In gaps over 2 eV the levels moved by 0.3% of the gap on average, the relaxation energies by 1.5% of their mean and the barriers by 5% of theirs. In narrower gaps those were 1.3%, 7% and 27%, the last mostly in a few cases. Cross-sections typically moved under twofold, but at worst by over 10⁵ (in Ge). By the later, fuller set of those repeats, about one in nine distances between the minima, and one in seven Huang–Rhys factors, moved by 10% or more. Searching 26 crossings in all coordinates changed their barriers by about 20% of their mean, and lowered 5 by over 0.1 eV. In a small cell, VASP's HSE06 repeated 172 sums of the two relaxation energies to 0.3% of their mean in the wider gaps, and to 0.5% in the narrower. In one more it ended in another electronic state, and was 55% higher. A barrier that rests on an extended curve is rough. Searching 61 defects again, with three times the random moves, found a lower state at 7 of their 183 stable charges (4%).", "definitions": "Q is the mass-weighted distance along the straight line from the higher charge's minimum (x = 0) to the lower's (x = 1). A charge's relaxation energy is its energy at the other's structure above its own minimum. Its phonon energy is from the cell's curvature along Q about that minimum, and its Huang–Rhys factor counts the phonons in its relaxation. A barrier on the curves is the least classical energy at which the two states meet, with the carrier at its band's edge. Tunnelling or a crossing off the line can make a real activation energy far lower, and a repulsive centre's field adds to it. Marcus's is (released − λ)²/4λ, for the mean relaxation energy λ, where the two are within twofold. A capture is inverted if it releases more than the final charge's relaxation energy. Light's energies are vertical ones, between the level and that band's edge. They're given where they lie in the gap and both charges keep the carrier on the defect, and don't show that it glows. A width is at half height, for a Gaussian. It takes one vibration along the line for all those in the cell, and so is narrower than they would give wherever soft and stiff ones both take part. A cross-section is for direct capture by many phonons alone, into one final structure, and is the coefficient over √(3kT/m), with the density-of-states mass. It leaves out capture through excited or hydrogen-like states, other vibrations, Auger capture and light, so a real one can be far larger. The carrier is taken to be in its band, though many oxides trap holes by themselves. A host's atom between the sites, with an empty site beside it, has sometimes just swung aside by about 1 Å, with its bonds whole. A small v is a vacancy.", "notes_with_values_in_HSE06_unless_they_name_another_method": ["In this host HSE06 traps a hole with no defect, about 0.35 eV from its band's edge. So a defect binds one only by as much as its level is deeper than that.", "Some of these results are doubtful; see the notes after them."], "band_gap_eV": {"HSE06": 5.62, "DD-r²SCAN": 6.33, "HISS": 6.49, "r²SCAN": 4.47}, "level_above_valence_band_eV": {"HSE06": 0.44, "DD-r²SCAN": 0.84, "HISS": 0.93, "r²SCAN": -0.15}, "distance_between_the_minima_u½Å": {"HSE06": 2.98, "DD-r²SCAN": 3.1, "HISS": 3.22, "r²SCAN": 2.63}, "longest_move_of_an_atom_Å": {"HSE06": 0.2, "DD-r²SCAN": 0.19, "HISS": 0.18, "r²SCAN": 0.17}, "part_of_each_relaxation_energy_from_ions_beyond_the_cell_eV": 0.29, "states": [{"charge": 2, "net_spin_μB": 1, "structure_in_HSE06": "One Ta lies on a 7-fold site of Hf, with 7 O at 1.91 to 2.27 Å. One Si lies 0.69 Å from a 7-fold site of Hf, with 4 O at 1.63 to 1.69 Å. Those two atoms are 4.19 Å apart.", "relaxation_is_a_rough_one_from_an_extended_curve_in": "HSE06, DD-r²SCAN, HISS and r²SCAN", "relaxation_energy_eV": {"HSE06": 1.15, "DD-r²SCAN": 1.19, "HISS": 1.37, "r²SCAN": 0.65}, "phonon_energy_meV": {"HSE06": 28, "DD-r²SCAN": 29, "HISS": 30, "r²SCAN": 24}, "Huang_Rhys_factor": {"HSE06": 34.0, "DD-r²SCAN": 35.0, "HISS": 40.0, "r²SCAN": 19.0}}, {"charge": 1, "net_spin_μB": 0, "structure_in_HSE06": "One Ta lies on a 7-fold site of Hf, with 7 O at 1.91 to 2.30 Å. One Si lies 0.65 Å from a 7-fold site of Hf, with 4 O at 1.64 to 1.69 Å. Those two atoms are 4.16 Å apart.", "relaxation_energy_eV": {"HSE06": 1.32, "DD-r²SCAN": 1.39, "HISS": 1.5, "r²SCAN": 1.03}, "phonon_energy_meV": {"HSE06": 32, "DD-r²SCAN": 32, "HISS": 32, "r²SCAN": 30}, "Huang_Rhys_factor": {"HSE06": 36.0, "DD-r²SCAN": 38.0, "HISS": 41.0, "r²SCAN": 28.0}}], "electron_capture": {"reaction": "Si_Hf–Ta_Hf(+2) + e⁻ → Si_Hf–Ta_Hf(+1)", "centre": "attractive", "energy_released_eV": {"HSE06": 5.18, "DD-r²SCAN": 5.49, "HISS": 5.56, "r²SCAN": 4.62}, "barrier_on_the_curves_eV": {"HSE06": "over 2.5", "DD-r²SCAN": "over 2.5", "HISS": "over 2.5", "r²SCAN": "over 2.5"}, "Marcus's_barrier_eV": {"HSE06": "over 2.5", "DD-r²SCAN": "over 2.5", "HISS": "over 2.5", "r²SCAN": "over 2.5"}, "emitted_light_eV": {"HSE06": 3.87, "DD-r²SCAN": 4.1, "HISS": 4.06, "r²SCAN": 3.59}, "its_width_at_0_K_eV": {"HSE06": 0.56, "DD-r²SCAN": 0.57, "HISS": 0.58, "r²SCAN": 0.53}, "doubts_on_the_cross_section": "In HSE06 the capture releases over three times its relaxation energy, where one vibration gives far too little, and other routes usually take over. An attractive centre often captures much faster through its hydrogen-like states.", "direct_multiphonon_cross_section_at_300_K_cm²": {"HSE06": "under 1e-24", "DD-r²SCAN": "under 1e-24", "HISS": "under 1e-24", "r²SCAN": "under 1e-24"}, "in_HSE06": {"coupling_eV_per_u½Å": 0.016, "coupling_taken_at": "Si_Hf–Ta_Hf(+2)", "Sommerfeld_factor_at_300_K": 18.0}}, "hole_capture": {"reaction": "Si_Hf–Ta_Hf(+1) + h⁺ → Si_Hf–Ta_Hf(+2)", "centre": "repulsive", "energy_released_eV": {"HSE06": 0.44, "DD-r²SCAN": 0.84, "HISS": 0.93, "r²SCAN": -0.15}, "barrier_rests_on_an_extended_curve_in": "HSE06, DD-r²SCAN, HISS and r²SCAN", "barrier_on_the_curves_eV": {"DD-r²SCAN": 0.03, "HISS": 0.04}, "Marcus's_barrier_eV": {"HSE06": 0.13, "DD-r²SCAN": 0.04, "HISS": 0.04, "r²SCAN": 0.29}, "absorbed_light_that_frees_the_carrier_eV": {"HSE06": 1.75, "DD-r²SCAN": 2.24, "HISS": 2.43, "r²SCAN": 0.88}, "direct_multiphonon_cross_section_at_300_K_cm²": {"HSE06": 3.3e-19, "DD-r²SCAN": 1.1e-17, "HISS": 7.6e-18, "r²SCAN": 3.9e-22}, "its_range_among_the_hybrids_in_decades": 1.5, "in_HSE06": {"coupling_eV_per_u½Å": 0.0079, "coupling_taken_at": "Si_Hf–Ta_Hf(+2)", "Sommerfeld_factor_at_300_K": 0.016, "coefficient_at_300_K_cm³_per_s": 2.5e-12, "cross_section_cm²": {"150 K": 1.8e-20, "450 K": 1.4e-18}, "its_activation_energy_near_300_K_eV": 0.1}}, "agreement_between_methods": {"the_level_lies": {"in the gap's lower half": "HSE06, DD-r²SCAN and HISS", "outside the gap": "r²SCAN"}, "the_lower_barrier_on_the_curves_is": {"the hole's": "HSE06, DD-r²SCAN, HISS and r²SCAN"}, "the_electron's_capture_is": {"inverted": "HSE06, DD-r²SCAN, HISS and r²SCAN"}, "the_hole's_capture_is": {"not inverted": "HSE06, DD-r²SCAN, HISS and r²SCAN"}, "range_of_λ_among_the_hybrids_as_percent_of_its_mean": 15}, "atoms_in_HSE06": {"orbital_that_takes_the_carrier": "By Löwdin's projections at x = 0.5 and one k-point, which can make like atoms differ, it has 58% on O12 (mostly p), 10% on O4 (mostly p) and 8% on O13 (mostly p), and 14% on the half of the atoms that is furthest from the defect.", "bonds_and_near_distances_that_change_most_Å_from_+2_to_+1": ["O12–Zr4 2.236 → 2.068", "Hf1–O4 2.654 → 2.811", "Zr1–O4 2.513 → 2.388", "Zr3–O4 2.315 → 2.198", "O2–Zr5 2.319 → 2.207", "Hf1–O12 2.130 → 2.043"], "columns": "atom | place at x = 0, in Å from the defect's middle | move to x = 1, in Å | moments at x = 0 and 1, in μB | Bader charges likewise", "nearest_atoms": ["Ta1 | -1.53 -1.42 0.10 | 0.00 -0.01 0.00 | 0.00 0.00 | 3.13 3.12", "Si1 | 1.53 1.42 -0.10 | -0.03 -0.02 0.00 | 0.00 0.00 | 3.28 3.28", "O1 | 0.34 2.36 -0.69 | -0.01 0.01 -0.01 | 0.00 0.00 | -1.56 -1.56", "O2 | 1.71 1.75 1.51 | -0.05 0.08 0.00 | 0.03 0.00 | -1.55 -1.55", "O3 | 2.92 2.09 -0.74 | -0.01 -0.02 0.03 | 0.00 0.00 | -1.53 -1.53", "O4 | 1.87 -0.05 -0.85 | -0.08 0.07 -0.17 | 0.10 0.00 | -1.50 -1.54", "O5 | -0.74 -0.36 -1.27 | -0.04 -0.02 -0.02 | 0.00 0.00 | -1.26 -1.26", "O6 | -2.39 -3.03 -0.60 | 0.00 0.00 0.00 | 0.00 0.00 | -1.34 -1.34", "O7 | -2.89 -0.53 1.32 | 0.00 0.00 -0.01 | 0.00 0.00 | -1.35 -1.36", "O8 | -0.36 -0.21 1.32 | 0.01 0.03 -0.04 | 0.01 0.00 | -1.31 -1.32", "O9 | -1.02 -2.51 1.81 | 0.04 0.02 -0.01 | 0.00 0.00 | -1.34 -1.34", "O10 | 0.18 -2.46 -0.56 | 0.01 0.01 -0.01 | 0.00 0.00 | -1.34 -1.35", "O11 | -3.18 -0.46 -1.13 | -0.03 0.01 -0.01 | 0.00 0.00 | -1.35 -1.35", "O12 | 2.47 -0.67 1.44 | 0.03 0.09 0.00 | 0.71 0.00 | -0.88 -1.34", "Zr1 | 3.48 0.95 -2.50 | -0.03 -0.02 0.02 | 0.00 0.00 | 2.74 2.74", "Zr2 | 0.71 -1.47 2.59 | 0.10 0.07 -0.06 | 0.00 0.00 | 2.75 2.75", "Zr3 | 0.77 -1.45 -2.34 | 0.00 0.03 -0.01 | 0.00 0.00 | 2.76 2.76", "Zr4 | 3.50 0.92 2.63 | -0.04 -0.07 -0.04 | 0.00 0.00 | 2.75 2.74", "Zr5 | 0.80 3.56 2.63 | 0.02 -0.02 -0.01 | 0.00 0.00 | 2.76 2.76", "Hf1 | 3.87 -1.52 0.08 | -0.06 0.01 0.10 | 0.00 0.00 | 2.76 2.77", "O13 | 4.31 -2.46 1.87 | 0.07 -0.08 0.01 | 0.07 0.00 | -1.33 -1.36"]}, "curves_in_HSE06": {"columns": "x | Q in u½Å | the cell's energy in eV above its own minimum, of Si_Hf–Ta_Hf(+2) | of Si_Hf–Ta_Hf(+1). Brackets mark a point that the curve leaves out, as one charge's electrons are changing their state there or before it, and a dash one that wasn't obtained.", "points": ["-1.70 | -5.07 | 2.600 | 6.883", "-1.25 | -3.74 | 1.402 | 4.904", "-0.83 | -2.46 | 0.604 | 3.292", "-0.41 | -1.22 | 0.146 | 2.003", "0.00 | 0.00 | 0.000 | 1.031", "0.25 | 0.74 | 0.053 | 0.588", "0.50 | 1.49 | 0.206 | 0.265", "0.75 | 2.23 | (0.441) | 0.067", "1.00 | 2.98 | (0.638) | 0.000", "1.36 | 4.05 | (0.769) | 0.147", "1.73 | 5.14 | (1.204) | 0.610", "2.09 | 6.22 | (1.973) | 1.412", "2.46 | 7.33 | – | 2.614"]}, "host_crystal": {"primitive_cell_Å": ["0.0000 5.0511 0.0000", "-0.0077 0.0000 5.0781", "5.2654 0.0000 -0.0080"], "supercell_matrix": [[-2, 1, -1], [1, -2, -1], [-1, -2, 1]], "nearest_image_Å": 12.5, "means_over_directions_in_r²SCAN": {"optical_permittivity": 4.88, "static_permittivity": 23.6, "mean_longitudinal_optical_phonon_meV": 83}, "masses_of_one_band_and_valley_in_HSE06": {"electron": {"density_of_states": 1.8, "harmonic_mean": 1.8}, "hole": {"density_of_states": 2.5, "harmonic_mean": 1.7}}}, "notes_on_the_results": {"notes_with_values_in_HSE06_unless_they_name_another_method": ["This Si_Hf–Ta_Hf(+2) lies 0.35 eV above the lowest that was found at that charge, and so is metastable. The level between the two charges' lowest states is at 0.79 eV from the valence band's edge.", "The search for starts, in HSE06 or r²SCAN, met a state well under its own lowest Si_Hf–Ta_Hf(+2), at this charge or another, in which the host had rearranged further or another defect had formed. That state wasn't taken as a start.", "In r²SCAN the level lies outside the gap, so one of the two charges would give up its carrier to a band.", "With no defect, this host traps two holes in HSE06 as an O–O bond, and this level is little deeper than that, if at all. "]}, "run_times": ["HSE06 relaxation and search for lower electronic states in our DFT code, 4 runs (144 atoms): 30 to 42 s each on one H100.", "HSE06 in our DFT code: both charges' relaxations, the points of both curves, and the searches for lower electronic states (144 atoms): 237 s on one H100.", "HSE06 relaxation of the perfect supercell, and band edges in the primitive cell, in our DFT code (144 atoms): 24 s on one H200.", "HSE06 electron–phonon couplings with the band edges in our DFT code (144 atoms): 100 s on one H100.", "DD-r²SCAN in our DFT code: both charges' relaxations, the points of both curves, and the searches for lower electronic states (144 atoms): 292 s on one H100.", "DD-r²SCAN relaxation of the perfect supercell, and band edges in the primitive cell, in our DFT code (144 atoms): 24 s on one H200.", "HISS in our DFT code: both charges' relaxations, the points of both curves, and the searches for lower electronic states (144 atoms): 303 s on one H100.", "HISS relaxation of the perfect supercell, and band edges in the primitive cell, in our DFT code (144 atoms): 34 s on one H200.", "r²SCAN in our DFT code: both charges' relaxations, the points of both curves, and the searches for lower electronic states (144 atoms): 1,444 s on 32 vCPUs (AMD EPYC 9755).", "r²SCAN relaxation of the perfect supercell, and band edges in the primitive cell, in our DFT code (144 atoms): 17 s on 32 vCPUs (AMD EPYC)."]}